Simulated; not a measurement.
{"formula": "AgZn2GaSe4", "space_group": "I-42m", "property": "point defect", "of": {"defect": "N on Se's site"}, "method": {"name": "HSE06 supercell at one k-point, with the atoms held where r²SCAN left them after a search in PBEsol, and corrected for its size", "program": "VASP 6.6.1, with our DFT code for the band gap and the permittivities, and pydefect 0.10.1 for the correction", "known_error": "Only two deep acceptors' levels were checked, which were 0.06 and 0.13 eV deeper than measured; it binds localised holes less deeply than our study in r²SCAN, by up to 2 eV in the widest gaps."}, "notes": ["Charges from +1 to −1 were calculated, in a supercell of 48 atoms whose images lie 10.8 Å apart. There, at one mean-value k-point, away from Γ, VASP relaxed ten defect structures with PBEsol, and then, with r²SCAN, the best at each charge that the defect held. A relaxation stops, often at its first step in the second functional, once it is predicted to gain under 4 meV more in the first or 8 meV in the second, and that gain is counted. One that runs out of steps may have up to 50 meV left. The size correction (after Kumagai and Oba) uses a static permittivity of 10.0 to 10.1 by axis.", "Only the nearest neighbours are listed, so longer bonds may be left out.", "The remaining notes are on the crystal's structure and ground state.", "r²SCAN puts Cu's and Ag's filled d levels too high, so such a compound's gap is typically 0.6 to 1.1 eV too narrow, and can close."], "caution": "The crystal's structure or ground state is in some doubt; see the notes after the results.", "structure": {"cell": {"a": 5.823, "c": 11.212}, "sites": [["Ag", "2a", 0, 0, 0], ["Zn", "4d", 0, 0.5, 0.25], ["Ga", "2b", 0, 0, 0.5], ["Se", "8i", 0.2346, 0.2346, 0.3707]], "relaxed_in": "r²SCAN", "starting_structure": "a calculated one from the Materials Project"}, "values": {"host_band_gap_eV": 1.84, "stable_charges": [0, -1], "further_charges_may_be_stable": true, "transition_levels": [{"charges": "0/-1", "above_valence_band_eV": 0.1, "below_conduction_band_eV": 1.74}]}, "ground_state": {"method": "r²SCAN", "program": "our DFT code", "energy_above_hull_meV_per_atom": 9, "magnetic_order": "none"}, "notes_on_the_results": {"notes": ["VASP then ran HSE06 on two of the defect's structures and on the perfect cell, with the atoms held. Those are the states that were stable in r²SCAN or might become so, and the hybrid hasn't tested any other charge. The valence-band top is the perfect cell's highest level, moved by r²SCAN's step from its k-point to the true top, and the gap of 1.8 eV is HSE06's by our DFT code.", "As the Fermi level rises through the gap, the defect's charge goes from 0 to −1. (0/−1) lies 0.10 eV above the valence-band top and 1.74 eV below the conduction-band bottom. No positive state was found to be stable in the gap (but no starting structure put a second hole into the first one's distortion).", "Counting from the valence-band top, the study from r²SCAN's energies, in the same gap, has (0/−1) at 0.25 eV. That study's energy at a charge of 0 isn't plain r²SCAN's, whose self-interaction tends to spread a carrier. The trapped hole's energy is taken from its orbital, as calculated in the same structure without that carrier.", "At a charge of −1, it has 1 Ga at 1.90 Å, 2 Zn at 1.96 Å and 1 Ag at 2.26 Å, where Se had 1 Ga at 2.42 Å, 2 Zn at 2.47 Å and 1 Ag at 2.62 Å. At a charge of 0, with one unpaired electron and 56% of the atoms' spin on one N and one Ag, it has 1 Ga at 1.93 Å, 2 Zn at 2.01 Å and 1 Ag at 2.21 Å, where Se had 1 Ga at 2.42 Å, 2 Zn at 2.47 Å and 1 Ag at 2.62 Å.", "The remaining notes are on the crystal's structure and ground state.", "Learned potentials relaxed some other structures of this formula and put them higher, and DFT didn't calculate them, so one may still be lower."]}, "run_times": {"this_property": ["Our DFT code, r²SCAN single point (8 atoms, 75 k-points): 5 s on 4 vCPUs (Intel Xeon 6975P-C).", "Our DFT code, HSE06 single point (8 atoms, 75 k-points): 35 s on 16 vCPUs (AMD EPYC).", "Our DFT code, r²SCAN single point with band energies (8 atoms, 5×5×5 k-mesh, bands at 4 k-points): 9 s on 4 vCPUs (AMD EPYC).", "Our DFT code, r²SCAN DFPT Γ-point phonons, permittivity and Born charges with their ground state (8 atoms, 147 k-points, 8×8×8 k-mesh for the density and further k-points of its own for the field's response): 74 s on 16 vCPUs (AMD EPYC).", "pydefect, finite-size charge corrections, 13 runs: 2 to 3 s each on 4 vCPUs, summing to 28 s.", "Its runs, timed or not, include those on the perfect crystal, and the semilocal search for the defect's structures."]}}